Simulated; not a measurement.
{"formula": "Fe2ScO2(BO3)", "space_group": "Pbam", "property": "a calculation that gave no result", "of": {"calculation": "magnetocrystalline anisotropy", "settings": {"functional": "r2SCAN", "self-consistent": false}}, "method": {"name": "magnetocrystalline anisotropy, for the crystal as relaxed in r²SCAN+U (U = 2.5 eV on Fe)", "program": "dft"}, "notes": ["The remaining notes are on the crystal's structure and ground state.", "In our tests on oxides, the gap in r²SCAN with a U missed measured ones by 0.5 eV on average, and was about as often too wide as too narrow.", "r²SCAN+U can choose the wrong magnetic order, or give one to a crystal that really has none."], "caution": "The crystal's structure or ground state is in some doubt; see the notes after the results.", "structure": {"cell": {"a": 9.57, "b": 12.503, "c": 3.162}, "sites": [["Fe", "2a", 0, 0, 0], ["Fe", "2d", 0, 0.5, 0.5], ["Fe", "4g", 0.001, 0.2772, 0], ["Sc", "4h", 0.2423, 0.116, 0.5], ["B", "4h", 0.23, 0.8631, 0.5], ["O", "4g", 0.1047, 0.1415, 0], ["O", "4g", 0.114, 0.5828, 0], ["O", "4h", 0.1257, 0.3618, 0.5], ["O", "4h", 0.1577, 0.7676, 0.5], ["O", "4h", 0.1567, 0.9583, 0.5]], "relaxed_in": "r²SCAN+U (U = 2.5 eV on Fe)", "starting_structure": "a calculated one from the Materials Project"}, "ground_state": {"method": "r²SCAN+U", "program": "dft", "energy_above_hull_meV_per_atom": 0, "magnetic_order": "ferrimagnetic", "kind_of_order_is_decided_in_this_method": false}, "notes_on_the_results": {"notes": ["The anisotropy is not settled, since the spins' response to spin–orbit coupling comes out unstable. An unstable response may be the method's fault, or the calculated collinear order may be no minimum.", "The remaining notes are on the crystal's structure and ground state.", "The lowest calculated mixture of competing phases rests on the fitted energy of Fe, with which that metal's compounds are usually off by 0.1 eV for each of its atoms, and seldom by over 0.3. Alloys and other metal-rich compounds of Fe are left out in r²SCAN+U, and one of them might lower the mixture.", "The magnetic order is undecided, since the lowest states are too close to rank with confidence."]}, "run_times": {"this_calculation": ["r²SCAN single point with force-theorem magnetic anisotropy, stopped by an error, 3 runs (36 atoms, 24 k-points, spin-polarised): 65 s to 2.9 min each on 16 vCPUs (AMD EPYC), summing to 5.2 min."]}}